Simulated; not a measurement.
{"material": "amorphous Ga₀.₈Zr₀.₂O₁.₆ on GaN", "family": "amorphous insulators on GaN and silicon carbide", "design": {"channel": "GaN", "host": "Ga", "guest": "Zr", "share": 0.2, "nitrogen": 0}, "what": "band alignment of amorphous Ga₀.₈Zr₀.₂O₁.₆ on GaN(0001)", "method": "The line-up is the mean of 10 stacks in r²SCAN, and the insulator's edges are the median of 6 vibrating cells in dielectric-dependent PBE0. All were quenched with the learned potential PET-MAD. The channel's edges are HSE06's, with spin–orbit coupling. The code is our DFT code, but for the channel's lattice and spin–orbit shift and the permittivity, which are VASP's. The interfaces are abrupt, with no interlayer. A stack has a gap if r²SCAN gives it over 0.3 eV at its one k-point. The others are averaged in, and the barriers are unsound if they are the majority. The optical permittivity is from r²SCAN in VASP.", "check_against_measurements": {"summary": "Barriers for holes were compared with 18 photoemission values from three groups, mostly of simple oxides on GaN. A change of insulator within one group's values was 0.63 eV off, against 1.03 eV for predicting no change, but among the metal oxides alone it was hardly better than predicting no change. Barriers for electrons failed the same check (1.6 eV off, no better than no change), and oxynitrides, the interface's own dipole and the other properties are unchecked.", "properties": {"barrier for holes": {"bar": "missed, with an error in a change of 0.63 eV, where 0.5 was allowed and predicting no change gives 1.03", "least_change_taken_as_resolved": "0.65 eV"}}, "failed": {"barrier for electrons": "an error in a change of 1.63 eV, against a bar of 0.50 and 1.60 for predicting no change"}}, "known_limit": "Against 12 measured cases on GaN and SiC, ten of this method's conduction edges were within about 0.8 eV, as often high as low. MgO's was about 3 eV too low, and that of an oxide of Al and Ti 1.5 eV too high. So a change in the barrier for electrons between insulators was no better than predicting none.", "caveats": ["By our own rule, a cell is partly crystallised if its cations' strongest Bragg peak is over half a perfect crystal's. Glassy ones have 0.15 to 0.4 of it, and some lie between.", "The hybrid's gaps of these glasses can miss those of real films by about 2 eV either way. Silica's is 9.9 eV against a measured 8.9 (Afanas'ev and Stesmans, 2000), and MgO's barriers on GaN are 2.3 eV for holes and 0.1 for electrons, against a measured 1.2 and 2.8 (Supardan and colleagues, 2019)."], "against_photoemission": "This very pair wasn't compared. In the check's Ga₂O₃ on GaN, the insulator's conduction edge over the channel's valence edge is 0.38 eV below one group's measured value, and the barrier for holes is within 0.1 eV of one group's measured value. This design may miss by another amount.", "percent_of_stacks_with_a_gap": 100.0, "channel_gap_ev": 3.154, "values": {"electron_barrier_ev": 0.694, "hole_barrier_ev": 1.277, "insulator_gap_ev": 5.125, "density_g_cm3": 4.921, "optical_permittivity": 3.559}, "standard_errors_of_sampling": {"electron_barrier_ev": 0.086, "hole_barrier_ev": 0.061, "insulator_gap_ev": 0.087, "density_g_cm3": 0.061, "optical_permittivity": 0.035}, "partly_crystallised_but_counted_with_the_rest": {"stacks": "0 of 10", "cells_of_the_glass": "0 of 6"}, "definitions": "The barrier for holes is the channel's valence edge less the insulator's, and that for electrons is the insulator's conduction edge less the channel's. By our own rule, the glass's valence edge passes over one filled level for every 20 anions, which in oxides usually puts it 0.2 to 0.7 eV under the highest, and with nitrogen can put it further. Its conduction edge passes over up to as many empty levels that are spread over fewer than ten atoms.", "run_times": ["r²SCAN and HSE06 on the channel's crystal in our DFT code (4 atoms): 11 s on 16 vCPUs (Intel Xeon).", "melt, quench and vibrations of the glass with PET-MAD, 6 runs (117 atoms): 2,547 to 2,969 s each on 4 vCPUs (AMD EPYC).", "r²SCAN relaxation of the glass in our DFT code, 6 runs (117 atoms): 190 to 483 s each on 16 vCPUs (AMD EPYC, Intel Xeon).", "levels of the glass in our DFT code, once with HSE06 and twice with dielectric-dependent PBE0, 6 runs (117 atoms): 322 to 690 s each on 16 vCPUs (AMD EPYC, Intel Xeon).", "melt and quench of the insulator on the channel with PET-MAD, 10 runs (294 atoms): 1,564 to 2,361 s each on 16 vCPUs (AMD EPYC).", "r²SCAN relaxation of the stack in our DFT code, 10 runs (384 atoms): 300 to 1,093 s each on 16 vCPUs (AMD EPYC, Intel Xeon)."]}